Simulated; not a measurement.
{"formula": "Ba2AgSi3", "space_group": "Fddd", "property": "point defect", "of": {"defect": "Al on Si's site", "site": ["Si", "32h", 0.114, 0.2953, 0.878]}, "method": {"name": "HSE06 supercell at one k-point, with the atoms held where r²SCAN left them after a search in PBEsol, and corrected for its size", "program": "VASP 6.6.1, with our DFT code for the band gap and the permittivities, our DFT code for the step to the valence-band top, and pydefect 0.10.1 for the correction", "known_error": "Only two deep acceptors' levels were checked, which were 0.06 and 0.13 eV deeper than measured; those tests had no host whose gap r²SCAN closes. Any check of this hybrid's levels against measurement, here or in the notes, used r²SCAN's step from the supercell's highest filled level to the valence-band top. None was repeated with the hybrid's own step, which is used here. That step is calculated in our DFT code, and is taken to be the same in VASP."}, "notes": ["Only the nearest neighbours are listed, so longer bonds may be left out.", "The remaining notes are on the crystal's structure and ground state.", "In an intermetallic compound, boride, carbide or silicide of a transition metal, the gap in r²SCAN can be too wide as well as too narrow."], "caution": "Some of these results are doubtful; see the notes after them.", "values": {"host_band_gap_eV": 0.17, "stable_charges": [0, -1], "transition_levels": [{"charges": "0/-1", "above_valence_band_eV": null, "below_conduction_band_eV": null}]}, "structure": {"origin_choice": 2, "cell": {"a": 8.615, "b": 14.934, "c": 19.893}, "sites": [["Ba", "16g", 0.125, 0.125, 0.0006], ["Ba", "16g", 0.125, 0.125, 0.5004], ["Ag", "16f", 0.125, 0.292, 0.125], ["Si", "16f", 0.125, 0.4653, 0.125], ["Si", "32h", 0.114, 0.2953, 0.878]], "relaxed_in": "r²SCAN", "starting_structure": "a measured one from the Crystallography Open Database"}, "ground_state": {"method": "r²SCAN", "program": "our DFT code", "energy_above_hull_meV_per_atom": 0, "magnetic_order": "none"}, "notes_on_the_results": {"notes": ["Charges from +1 to −1 were calculated, in a supercell of 72 atoms whose images lie 12.4 Å apart. There, at one mean-value k-point, away from Γ, VASP relaxed nine defect structures with PBEsol, and then, with r²SCAN, the best at each charge that the defect held. A relaxation stops, often at its first step in the second functional, once it is predicted to gain under 4 meV more in the first or 8 meV in the second, and that gain is counted. One that runs out of steps may have up to 50 meV left. The size correction (after Kumagai and Oba) uses a static permittivity of 27 to 41 by axis, from our DFT code's perturbation theory with r²SCAN. That functional gives this crystal a direct gap of only 0.11 eV, so the permittivity is a rough one, from a coarse k-mesh that avoids the points of high symmetry. Of two sites it is on the one that is lowest at a charge of −1, by 0.03 eV in PBEsol. Its other charges were started only there, and on another site its levels may differ.", "VASP then ran HSE06 on two of the defect's structures and on the perfect cell, with the atoms held. Those are the states that were stable in r²SCAN or might become so, and the hybrid hasn't tested any other charge. The valence-band top is the perfect cell's highest level, moved by HSE06's own step from its k-point to the true top, and the gap of 0.2 eV is HSE06's by our DFT code. The step from the perfect cell's highest filled level to the valence-band top is 0.15 eV, by two HSE06 runs in our DFT code on r²SCAN's structures: the perfect supercell at its one k-point, and the crystal's own cell on a k-mesh. Having only one k-point shifts that level, usually downwards through the exact exchange, and counting the step from it cancels that error.", "A carrier that is widely spread in r²SCAN isn't shown to be localised in the hybrid. In so small a cell its exchange with itself and the size correction then make its level too deep, so that isn't settled. In our tests such acceptors came out 0.15 to 0.35 eV deeper than measured.", "As the Fermi level rises through the gap, the defect's charge goes from 0 to −1. (0/−1) isn't settled, and came out 0.09 eV above the valence-band top and 0.07 eV below the conduction-band bottom. No positive state was found to be stable in the gap.", "Counting from the valence-band top, the study from r²SCAN's energies, in the same gap, has (0/−1) shallow, under 0.01 eV from the valence-band top by a hydrogen-like model.", "At a charge of −1, it has 2 Si at 2.46 Å and 1 Ag at 2.63 Å, where Si had 2 Si at 2.38 Å and 1 Ag at 2.60 Å. At a charge of 0, with one unpaired electron and 33% of the atoms' spin on one Ba, two Si and one Al, it has 2 Si at 2.46 Å and 1 Ag at 2.63 Å, where Si had 2 Si at 2.38 Å and 1 Ag at 2.60 Å.", "The remaining notes are on the crystal's structure and ground state.", "Learned potentials relaxed some other structures of this formula and put them higher, and DFT didn't calculate them, so one may still be lower."]}, "run_times": {"this_property": ["Our DFT code, r²SCAN single point (24 atoms, 3×3×3 k-mesh): 19 s on 4 vCPUs (AMD EPYC).", "Our DFT code, HSE06 single point with band energies, 3 runs (24 atoms, 45 k-points): from 5.8 min (bands at 2 k-points) to 7.0 min (bands at 4 k-points) on 32 vCPUs (AMD EPYC), summing to 19 min.", "Our DFT code, r²SCAN single point with band energies (24 atoms, 45 k-points, bands at 4 k-points): 13 s on 16 vCPUs (AMD EPYC).", "Our DFT code, r²SCAN DFPT permittivity and Born charges with their ground state (24 atoms, 3×3×3 k-mesh): 11 min on 16 vCPUs (AMD EPYC).", "Our DFT code, r²SCAN DFPT Γ-point phonons with their ground state (24 atoms, 3×3×3 k-mesh): 77 min on 16 vCPUs (AMD EPYC).", "pydefect, finite-size charge corrections, 9 runs: 2 to 4 s each on 4 vCPUs, summing to 27 s.", "Our DFT code, HSE06 single point of the perfect supercell for the step to the valence-band top (72 atoms, 1 k-point): 22 s on 16 vCPUs (Intel Xeon).", "Our DFT code, HSE06 single point with band edges for the step to the valence-band top (24 atoms, 48 k-points): 64 s on 16 vCPUs (Intel Xeon).", "Its runs, timed or not, include those on the perfect crystal, and the semilocal search for the defect's structures."]}}